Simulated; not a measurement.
{"formula": "MgAu(SeO3)2", "space_group": "C2/m", "property": "electronic permittivity and Born charges", "method": {"name": "HSE06 perturbation theory, with the ions held, on the structure from r²SCAN, in its magnetic order and averaged over that order's domains", "program": "dft", "known_error": "In our tests of HSE06 on 15 magnetic insulators, beside four in which it gave no value or didn't finish, the electronic permittivity was typically 6% from the measured one, and no crystal's mean error was much over 10%, except in two compounds of Eu, whose values were 20 and 51% too high, but no tested crystal had a moment on a 4d or 5d metal."}, "notes": ["The indices and the reflectance, at normal incidence, hold well below the gap and above the vibrations, and the polarisability is by Clausius and Mossotti's relation. A single permittivity is a mean over directions, and the single index and the reflectance follow from the mean electronic permittivity. The principal indices are listed lowest first, and the birefringence is their spread.", "Tensors have x along a and y in the plane of a and b, and a Born tensor is that of the atom at its site's listed position, with a row for each direction of the field. An element's sites are numbered in the structure's order.", "The structure's stability wasn't tested in HSE06.", "The values leave out spin–orbit coupling.", "The remaining notes are on the crystal's structure and ground state.", "r²SCAN can choose the wrong magnetic order, or give one to a crystal that really has none."], "caution": "Some of these results are doubtful; see the notes after them.", "values": {"electronic_permittivity": 3.72, "refractive_index": 1.93, "principal_refractive_indices": [1.704, 1.918, 2.141], "birefringence": 0.437, "reflectance_below_the_gap": 0.101, "electronic_polarisability_Å3_per_formula_unit": 16.9, "electronic_permittivity_tensor": [[3.15, 0, 0.36], [0, 4.59, 0], [0.36, 0, 3.44]], "born_charges_e": [{"site": "Mg", "mean": 2.44, "tensor": [[2.49, 0, -0.38], [0, 2.05, 0], [0.53, 0, 2.79]]}, {"site": "Au", "mean": 1.94, "tensor": [[0.59, 0, 0.58], [0, 2.88, 0], [0.14, 0, 2.35]]}, {"site": "Se", "mean": 2.85, "tensor": [[2.73, 0, 0.57], [0, 4.04, 0], [1.22, 0, 1.79]]}, {"site": "O1", "mean": -1.5, "tensor": [[-1.73, 0, -0.94], [0, -0.94, 0], [-0.73, 0, -1.83]]}, {"site": "O2", "mean": -1.77, "tensor": [[-1.27, -0.81, 0.13], [-1.27, -2.78, -0.1], [-0.41, -0.5, -1.26]]}]}, "structure": {"cell": {"a": 8.398, "b": 5.426, "c": 6.55, "beta": 95.06}, "sites": [["Mg", "2a", 0, 0, 0], ["Au", "2c", 0, 0, 0.5], ["Se", "4i", 0.3512, 0, 0.2734], ["O", "4i", 0.2414, 0, 0.0545], ["O", "8j", 0.0164, 0.2557, 0.7536]], "relaxed_in": "r²SCAN", "starting_structure": "a calculated one from the Open Quantum Materials Database"}, "ground_state": {"method": "r²SCAN", "program": "dft", "energy_above_hull_meV_per_atom": 103, "magnetic_order": "antiferromagnetic"}, "notes_on_the_results": {"notes": ["Where the gap without exact exchange is narrow or closed, as it is here, HSE06's electronic permittivity can be far off.", "The remaining notes are on the crystal's structure and ground state.", "Without a U, the gap in r²SCAN of a compound with moments on an open d shell can be several times too narrow."]}, "run_times": {"this_property": ["HSE06 single point (20 atoms, 36 k-points, spin-polarised): 97 s on 16 vCPUs (Intel Xeon).", "HSE06 DFPT permittivity and Born charges with their ground state (20 atoms, 36 k-points, further k-points of its own for the field's response, spin-polarised): 13 min on 32 vCPUs (Intel Xeon).", "Together these used 7.6 vCPU-hours."]}}